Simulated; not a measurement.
{"formula": "Y2HfO5", "space_group": "Pnma", "property": "lattice thermal conductivity", "of": {"temperature_K": 300}, "method": {"name": "the phonons' Boltzmann equation with three-phonon, four-phonon and isotope scattering, and wave-like tunnelling between branches, on forces from r²SCAN", "program": "The DFT code, phono3py 4.13 and FourPhonon 1.3, with our own scripts for the force constants", "known_error": "In our test of r²SCAN near 300 K on 44 crystals that are bonded in three dimensions, it lay typically 13% above single crystals' measured values and 50% above polycrystals', and one in ten was off by a factor of 2."}, "notes": ["The crystal is taken as perfectly ordered, and any mixing of its elements on one kind of site, as in a solid solution, would usually lower the conductivity, and greatly if their masses differ widely.", "The conductivity is a mean over directions, for the perfect lattice as it is at 0 K, whether or not that survives to this temperature.", "The force constants were fitted to the forces in 46 randomly displaced supercells, with Born charges found by perturbation theory with r²SCAN.", "The strongest bonds set the cubic forces' share, which says little of a loosely held atom.", "The carriers' medians are weighted by the heat that each mode carries, and that of the free path needn't be the product of the other two. These medians follow whichever modes still carry the heat, so more scattering can raise them.", "The carriers' speed along a direction is only its part that way, and the figures that name no direction are of the mean.", "Branches are counted from the lowest at each wavevector.", "The phonons' mesh has 165 wavevectors, and a listed mode's share of the heat is that of all its equivalent wavevectors together. The modes nearest Γ also stand for the longer waves that the mesh misses, so their shares, and those of the lowest frequencies, depend on the mesh.", "Tunnelling between branches is in the conductivity, and is left out of the shares of the heat and of the medians.", "An element's sites are numbered in the order in which the structure lists them.", "Wavevectors q are in the reciprocal axes of the conventional cell.", "The values leave out spin–orbit coupling.", "The remaining notes are on the crystal's structure and ground state.", "The gap in r²SCAN is typically 20 to 30% too narrow, by our tests."], "structure": {"cell": {"a": 10.605, "b": 3.724, "c": 11.491}, "sites": [["Y", "4c", 0.1281, 0.25, 0.2265], ["Y", "4c", 0.1301, 0.25, 0.5609], ["Hf", "4c", 0.1625, 0.25, 0.8904], ["O", "4c", 0.2347, 0.25, 0.0543], ["O", "4c", 0.2436, 0.25, 0.7332], ["O", "4c", 0.2627, 0.25, 0.392], ["O", "4c", 0.4848, 0.25, 0.6496], ["O", "4c", 0.5001, 0.25, 0.1055]], "relaxed_in": "r²SCAN", "starting_structure": "a calculated one from the Materials Project"}, "values": {"conductivity_W_per_m_K": 6.0, "conductivity_by_axis_W_per_m_K": {"a": 4.1, "b": 9.0, "c": 4.8}, "isotopically_pure_conductivity_W_per_m_K": 6.0, "conductivity_in_100_nm_grains_W_per_m_K": 3.8, "conductivity_by_axis_within_one_100_nm_grain_W_per_m_K": {"a": 2.5, "b": 6.2, "c": 2.6}, "frequency_below_which_heat_is_carried_in_100_nm_grains_cm-1": {"50%": 80, "90%": 202}, "percent_of_heat_by_the_lowest_three_branches_in_100_nm_grains": 48, "lattice_thermal_diffusivity_mm2_per_s": 2.6, "isochoric_heat_capacity_MJ_per_m3_K": 2.31, "heat_carriers": {"median_free_path_nm": 47, "median_speed_km_per_s": 2.9, "median_lifetime_ps": 16, "percent_of_heat_capacity_that_carries_half_the_heat": 0.64}, "heat_carriers_along_the_best_direction": {"median_speed_km_per_s": 2.3, "median_lifetime_ps": 8.3, "percent_of_heat_capacity_that_carries_half_the_heat": 0.9}, "heat_carriers_along_the_worst_direction": {"median_speed_km_per_s": 2.2, "median_lifetime_ps": 22, "percent_of_heat_capacity_that_carries_half_the_heat": 0.25}, "frequency_below_which_heat_is_carried_cm-1": {"50%": 52, "90%": 159}, "percent_of_heat_by_frequency_cm-1": {"0 to 50": 48, "50 to 75": 17, "75 to 100": 13, "100 to 125": 7, "125 to 150": 4, "150 to 175": 3, "175 to 200": 2, "200 to 225": 1, "225 to 250": 1, "over 250": 5}, "percent_of_heat_by_branch": {"1": 18, "2": 36, "3": 11, "4": 4, "5": 4, "6": 2, "7 to 96": 24}, "modes_that_carry_the_most_heat": [{"branch": 2, "at": "q = (0, 0, 1/3)", "equivalent_wavevectors": 2, "frequency_cm-1": 36, "speed_km_per_s": 3.5, "lifetime_ps": 120, "percent_of_heat": 7.4}, {"branch": 2, "at": "q = (0, 1/11, 0)", "equivalent_wavevectors": 2, "frequency_cm-1": 32, "speed_km_per_s": 3.8, "lifetime_ps": 130, "percent_of_heat": 6.8}, {"branch": 2, "at": "q = (1/5, 0, 1/3)", "equivalent_wavevectors": 4, "frequency_cm-1": 41, "speed_km_per_s": 3.3, "lifetime_ps": 56, "percent_of_heat": 4.5}, {"branch": 2, "at": "q = (1/5, 1/11, 0)", "equivalent_wavevectors": 4, "frequency_cm-1": 36, "speed_km_per_s": 3.5, "lifetime_ps": 46, "percent_of_heat": 3.4}, {"branch": 1, "at": "q = (1/5, 0, 1/3)", "equivalent_wavevectors": 4, "frequency_cm-1": 36, "speed_km_per_s": 3.1, "lifetime_ps": 44, "percent_of_heat": 3.2}, {"branch": 3, "at": "q = (1/5, 0, 0)", "equivalent_wavevectors": 2, "frequency_cm-1": 35, "speed_km_per_s": 5.1, "lifetime_ps": 46, "percent_of_heat": 3.1}, {"branch": 1, "at": "q = (1/5, 1/11, 0)", "equivalent_wavevectors": 4, "frequency_cm-1": 34, "speed_km_per_s": 3.2, "lifetime_ps": 45, "percent_of_heat": 2.9}, {"branch": 3, "at": "q = (0, 1/11, 0)", "equivalent_wavevectors": 2, "frequency_cm-1": 49, "speed_km_per_s": 5.6, "lifetime_ps": 23, "percent_of_heat": 2.7}], "heat_capacity_weighted_anharmonic_linewidth_percent_of_frequency": 2.4, "cubic_forces_at_classical_thermal_displacements_percent_of_harmonic": 14, "four_phonon_percent_of_heat_carrying_phonons_scattering": 3, "tunnelling_percent_of_conductivity": 9}, "ground_state": {"method": "r²SCAN", "program": "dft", "energy_above_hull_meV_per_atom": 72, "magnetic_order": "none"}, "notes_on_the_results": {"notes": ["The conductivity would be 3% higher without four-phonon scattering, and 1% lower in the relaxation-time approximation.", "Our own correction for the longest sound waves, which phono3py's mesh samples poorly, gives 17% of the conductivity.", "The grains' walls are taken to scatter every phonon. The conductivity in grains includes 0.51 W/(m K) of tunnelling, which was calculated again with the walls' scattering added to the modes' widths. The values by axis within one grain include tunnelling.", "Tunnelling isn't calculated again for the mean values without four-phonon scattering and with one isotope of each element, but is held at 0.51 W/(m K).", "By the fitted force constants, the lowest optical mode at Γ is 60 cm⁻¹, with 63% of its kinetic energy on Hf, 22% on Y (21% on Y1) and 16% on O; and the lowest mode of the waves that double the cell, at q = (0, 0, 1/2), is 37 cm⁻¹, moving the atoms mostly along a, with 44% of its kinetic energy on Hf, 37% on Y (21% on Y1 and 16% on Y2) and 19% on O. Under 40 cm⁻¹ the fit can be off by tens of cm⁻¹, and can hide a weak instability. A mode can be low because its atoms are heavy, so these shares needn't show which atom is held most loosely.", "A separate calculation of its harmonic spectrum, by frozen waves, found no imaginary mode at its own wavevectors.", "The remaining notes are on the crystal's structure and ground state.", "Another structure of this formula, one from the Materials Project in space group Pnma too but with its atoms arranged differently, lies 40 meV per atom below the crystal."]}, "run_times": {"this_property": ["Drawing of randomly displaced supercells: 3 s on 4 vCPUs (Intel Xeon).", "r²SCAN single point, 50 runs: from 9 s (128 atoms, 2 k-points) to 76 s (160 atoms, 2×2×2 k-mesh) on 16 vCPUs (AMD EPYC), summing to 20 min.", "r²SCAN DFPT permittivity and Born charges with their ground state (32 atoms, 24 k-points, further k-points of its own for the field's response): 27 s on 16 vCPUs (AMD EPYC).", "phono3py and FourPhonon, phonon Boltzmann transport with three-phonon scattering and randomly sampled four-phonon processes, after a fit of force constants to given forces (32 atoms, 165 three-phonon q-points): 12 min on 16 vCPUs (AMD EPYC).", "Together these used 8.7 vCPU-hours."]}}